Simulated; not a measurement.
{"formula": "Ba3Yb2O5Cl2", "space_group": "I4/mmm", "property": "altermagnetism and spin splitting", "method": {"name": "r²SCAN", "program": "dft", "known_error": "Its classing of a given order agreed with a second analysis for all 137 antiferromagnets in our tests, so it is as sure as the calculated order and structure."}, "notes": ["These values belong to the calculated collinear order, which may well not be the real one, and another order would have others.", "The values leave out spin–orbit coupling.", "The remaining notes are on the crystal's structure and ground state.", "r²SCAN binds trivalent Yb too weakly, by about 0.6 eV for each Yb atom beyond its usual error, and divalent YbCl₂ by 0.4, in our tests against measurement. It also puts Yb's filled 4f levels too high, which narrows the gap of a compound of divalent Yb or closes it.", "Beside the open 4f shell of trivalent Ce, Eu or Yb, the gap in r²SCAN usually opens at the 4f levels, and was 4 to 8 times too narrow in our tests on five oxides.", "With spin–orbit coupling a gap in r²SCAN is usually too narrow, so it needn't be nearer the real one than the gap without.", "r²SCAN can choose the wrong magnetic order, or give one to a crystal that really has none."], "caution": "The crystal's structure or ground state is in some doubt; see the notes after the results.", "structure": {"cell": {"a": 4.361, "c": 24.844}, "sites": [["Ba", "2a", 0, 0, 0], ["Ba", "4e", 0, 0, 0.1611], ["Yb", "4e", 0, 0, 0.4158], ["O", "2b", 0, 0, 0.5], ["O", "8g", 0, 0.5, 0.0949], ["Cl", "4e", 0, 0, 0.2954]], "relaxed_in": "r²SCAN", "starting_structure": "a calculated one from the Open Quantum Materials Database"}, "values": {"is_altermagnet": false, "largest_spin_moment_within_a_sphere_μB": 0.92}, "ground_state": {"method": "r²SCAN", "program": "dft", "energy_above_hull_meV_per_atom": 0, "magnetic_order": "antiferromagnetic", "kind_of_order_is_decided_in_this_method": false}, "notes_on_the_results": {"notes": ["In the calculated order, spins are opposed in all of the Yb–Yb pairs at 4.18 Å and in all at 4.36 Å. The real crystal's pattern can be another.", "It isn't an altermagnet, since a translation takes one spin's atoms to the other's, which makes the two spins' bands the same at every k-point. None of the orders that were searched is one.", "The remaining notes are on the crystal's structure and ground state.", "The magnetic order is undecided, since the lowest states are too close to rank with confidence.", "The gap depends on the order: in r²SCAN and on the same k-points, another state, with a net moment of 2.0 μB per formula unit, has a gap that is 0.27 eV narrower.", "In its magnetic order, a distortion strains the crystal by up to 0.2%, which is averaged out in the structure that is given."]}}